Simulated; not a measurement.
{"formula": "GdMoO4Cl", "space_group": "C2/m", "property": "effective masses", "method": {"name": "r²SCAN without spin–orbit coupling or phonons, as the bare bands' conductivity masses, averaged over each edge's carriers at 300 K", "program": "The DFT code and BoltzTraP2 26.3.1", "known_error": "We have no test on magnets, whose masses depend strongly on the functional."}, "notes": ["A carrier's mass is the harmonic mean over directions.", "The distance to the next band is the least at one k-point, among the states within 0.1 eV of the edge.", "Spin–orbit coupling on its heavy atoms can change the masses markedly.", "The moments are held in their order, which a real crystal may have lost at 300 K. Another order, even of nearly the same energy, can halve or double a heavy mass.", "Values are capped at 50 mₑ. A heavier mass is only rough, and the interpolation's noise can make it far too light.", "Coordinates of k are in the reciprocal axes of the conventional cell.", "The remaining notes are on the crystal's structure and ground state.", "In a wide-gap oxide of Ti, V, Nb, Ta, Mo or W, the gap in r²SCAN is typically 0 to 15% below the measured edge of absorption, by our tests.", "r²SCAN can choose the wrong magnetic order, or give one to a crystal that really has none."], "caution": "The crystal's structure or ground state is in some doubt; see the notes after the results.", "values": {"electron_mass_mₑ": 1.6, "electron_masses_by_direction_mₑ": {"at 19° from a": 1.3, "along b": 1.6, "at 19° from the normal to the ab plane": 2.1}, "electron_density_of_states_mass_mₑ": 1.6, "effective_density_of_conduction_states_at_300_K_per_cm3": 4.9e+19, "conduction_bottom_at": "zone-boundary point k = (0, 0, 0.5)", "distance_to_the_next_conduction_band_of_its_spin_eV": 0.28, "hole_mass_mₑ": 1.8, "hole_masses_by_direction_mₑ": {"along c": 0.61, "along b": "over 50", "normal to the bc plane": "over 50"}, "hole_density_of_states_mass_mₑ": 9.9, "effective_density_of_valence_states_at_300_K_per_cm3": 7.8e+20, "valence_top_at": "zone-boundary point k = (0.5, 0.5, 0)", "distance_to_the_next_valence_band_of_its_spin_eV": 0.21}, "structure": {"cell": {"a": 10.321, "b": 7.327, "c": 6.891, "beta": 107.05}, "sites": [["Gd", "4i", 0.2225, 0, 0.113], ["Mo", "4i", 0.3627, 0, 0.7324], ["O", "4i", 0.2951, 0, 0.4693], ["O", "4i", 0.4602, 0, 0.203], ["O", "8j", 0.1978, 0.3124, 0.1526], ["Cl", "4i", 0.0105, 0, 0.7632]], "relaxed_in": "r²SCAN", "starting_structure": "a calculated one from the Materials Project"}, "ground_state": {"method": "r²SCAN", "program": "dft", "energy_above_hull_meV_per_atom": 0, "magnetic_order": "antiferromagnetic", "kind_of_order_is_decided_in_this_method": false}, "notes_on_the_results": {"notes": ["Holes, whose edge lies at the zone-boundary point k = (0.5, 0.5, 0): 0.61 mₑ along c, 260 along b and 340 normal to the bc plane, with a harmonic mean of 1.81. Their density-of-states mass, with all bands and valleys, is 9.86 mₑ. At the edge's own wavevector, the next band of its spin lies 0.45 eV lower. Among the states within 0.1 eV of the edge, that vertical distance falls to about 0.21 eV.", "The remaining notes are on the crystal's structure and ground state.", "The magnetic order is undecided, since the lowest states are too close to rank with confidence.", "The gap depends on the order: in r²SCAN and on the same k-points, another state, with a net moment of 7.0 μB per formula unit, has a gap that is 0.07 eV narrower."]}, "run_times": {"this_property": ["r²SCAN single point with band energies, 5 runs (14 atoms, 180 k-points, spin-polarised): from 32 s (bands at 72 k-points) to 73 s (bands at 266 k-points) on 16 vCPUs (AMD EPYC), summing to 4.6 min.", "BoltzTraP2, band interpolation and Boltzmann transport (14 atoms, 12 bands, 587 irreducible k-points): 8 s on 4 vCPUs (AMD EPYC).", "Together these used 74 vCPU-minutes."]}}